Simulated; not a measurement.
{"formula": "WCr4Ir", "space_group": "F-43m", "property": "magnetic ordering temperature, exchange couplings and magnons", "method": {"name": "r²SCAN linear response, with a classical Monte Carlo", "program": "The DFT code and UppASD 6.0.2"}, "notes": ["The spins are turned slightly, with all the electrons free to relax, and the energy is mapped on E = −Σ J e·e over pairs of unit vectors, so a positive J favours parallel spins.", "The Curie–Weiss temperature is much rougher than an ordering temperature, and can have the wrong sign where couplings compete.", "A coupling's neighbours are the number of such pairs that an atom of its first site has, on average.", "The values leave out spin–orbit coupling.", "The remaining notes are on the crystal's structure and ground state.", "r²SCAN puts the magnetic metals Cr, Fe and Co too low in energy beside many of their compounds, so one that has been made can seem unstable, most of all where that element is among its competing phases."], "caution": "Some of these results are doubtful; see the notes after them.", "structure": {"cell": {"a": 6.694}, "sites": [["W", "4a", 0, 0, 0], ["Cr", "16e", 0.6265, 0.6265, 0.6265], ["Ir", "4c", 0.25, 0.25, 0.25]], "relaxed_in": "r²SCAN", "starting_structure": "a calculated one from the Alexandria database"}, "values": {"neel_temperature_K": 39, "mean_field_temperature_K": 75, "curie_weiss_temperature_K": -99, "model_keeps_the_order": true, "magnon_bandwidth_meV": 163, "mean_spins_with_what_they_induce_μB": {"Cr": 0.42}, "chief_couplings": [{"pair": "Cr–Cr", "distance_Å": 2.34, "neighbours": 3, "spins": "67% opposed", "J_meV": -5.35}, {"pair": "Cr–Cr", "distance_Å": 2.4, "neighbours": 3, "spins": "67% opposed", "J_meV": -6.61}, {"pair": "Cr–Cr", "distance_Å": 4.1, "neighbours": 4, "spins": "parallel", "J_meV": -0.17}, {"pair": "Cr–Cr", "distance_Å": 4.1, "neighbours": 8, "spins": "opposed", "J_meV": -0.09}, {"pair": "Cr–Cr", "distance_Å": 4.73, "neighbours": 6, "spins": "parallel", "J_meV": 0.64}, {"pair": "Cr–Cr", "distance_Å": 4.73, "neighbours": 6, "spins": "parallel", "J_meV": 0.37}, {"pair": "Cr–Cr", "distance_Å": 6.24, "neighbours": 12, "spins": "67% opposed", "J_meV": 0.14}, {"pair": "Cr–Cr", "distance_Å": 8.2, "neighbours": 24, "spins": "parallel", "J_meV": {"from": -0.07, "to": 0.21}}]}, "ground_state": {"method": "r²SCAN", "program": "dft", "energy_above_hull_meV_per_atom": 259, "magnetic_order": "antiferromagnetic", "kind_of_order_is_decided_in_this_method": false}, "notes_on_the_results": {"notes": ["In this calculation it is a metal.", "All of one atom's couplings add up to: Cr +19.2 meV. In such a sum each counts as positive where it favours this order. The model fades them out between 12 and 24 Å, and each sum is of the faded ones, though the chief couplings are given whole. In the model, parallel spins lie 23 meV per spin above this order, with the structure held.", "In the model this order is stable against every small turn, so no spiral, canting or other order lies lower. But the DFT code, with all the couplings that its k-mesh gives and none faded out, warned that the order is unstable. So it is doubtful that the order holds, though the model keeps it.", "Moments this small change their size as they turn, which the model leaves out, so the temperatures may be wrong by a factor of two or more. Couplings that oppose this order cancel 51% of those that favour it. The Monte Carlo's figure is sensitive to errors in that share.", "The magnons are from linear spin-wave theory without anisotropy, and a softer mode lies below the long waves, so no speed is given for them. The higher magnons would be broadened by the electrons' spin flips. The model holds these small moments at a fixed size, so its magnons may be far off.", "The response is on a k-mesh of 1,331 points, with a smearing of 0.1 eV.", "A metal's distant couplings converge slowly. In our test on 142 metals of up to 16 atoms, by the force theorem, a k-mesh 1.5 times as fine, with the couplings faded out by 36 Å, changed the mean-field temperature by a median 1%. It changed those stiffnesses and magnon speeds that we would give as values by a median 3%, and one in ten by over 14%, and it reversed the order's stability against small turns in 9 of the metals.", "The remaining notes are on the crystal's structure and ground state.", "The magnetic order is undecided, since the lowest states are too close to rank with confidence. DFT often gives a metal weak moments that the real one lacks, so this one's may not be real.", "In its magnetic order, a distortion strains the crystal by up to 0.3%, which is averaged out in the structure that is given."]}, "run_times": {"this_property": ["r²SCAN single point (6 atoms, 192 k-points, spin-polarised, light settings): 13 s on 4 vCPUs (Intel Xeon).", "r²SCAN single point with exchange couplings (6 atoms, 11×11×11 k-mesh, spin-polarised): 10 min on 16 vCPUs (Intel Xeon).", "UppASD, classical Heisenberg Monte Carlo temperature scan with the model's ground state and spin waves (4 spins and 6,144 couplings per cell, supercells of some thousands of spins): 7.6 min on 4 vCPUs (AMD EPYC).", "Together these used 3.3 vCPU-hours."]}}